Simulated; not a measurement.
{"formula": "Sc3Fe8Al", "space_group": "R3m", "property": "altermagnetism and spin splitting", "method": {"name": "r²SCAN", "program": "dft", "known_error": "Its classing of a given order agreed with a second analysis for all 137 antiferromagnets in our tests, so it is as sure as the calculated order and structure."}, "notes": ["In the calculated order, spins are parallel out to 2.46 Å, and opposed in all of the Fe1–Fe3 pairs at 2.49 Å and in none of the Fe3–Fe3 pairs at 2.50 Å. An element's sites are numbered as they come in the structure. The real crystal's pattern can be another.", "The remaining notes are on the crystal's structure and ground state.", "r²SCAN puts the magnetic metals Cr, Fe and Co too low in energy beside many of their compounds, so one that has been made can seem unstable, most of all where that element is among its competing phases.", "r²SCAN can give a metal moments that are too large, or that the real one lacks, and can choose the wrong order."], "caution": "The crystal's structure or ground state is in some doubt; see the notes after the results.", "values": {"is_altermagnet": false, "largest_spin_moment_within_a_sphere_μB": 2.59}, "structure": {"cell": {"a": 4.939, "c": 24.168}, "sites": [["Sc", "3a", 0, 0, 0], ["Sc", "3a", 0, 0, 0.1265], ["Sc", "3a", 0, 0, 0.504], ["Fe", "3a", 0, 0, 0.3154], ["Fe", "3a", 0, 0, 0.8135], ["Fe", "9b", 0.1647, 0.8353, 0.8979], ["Fe", "9b", 0.1672, 0.8328, 0.3956], ["Al", "3a", 0, 0, 0.6271]], "relaxed_in": "r²SCAN", "starting_structure": "a calculated one, made by putting other elements into a structure from the Materials Project or the Crystallography Open Database and relaxing it with the learned potential PET-OMat"}, "ground_state": {"method": "r²SCAN", "program": "dft", "energy_above_hull_meV_per_atom": 33, "magnetic_order": "antiferromagnetic", "kind_of_order_is_decided_in_this_method": false}, "notes_on_the_results": {"notes": ["It isn't an altermagnet, since a translation takes one spin's atoms to the other's, which makes the two spins' bands the same at every k-point. None of the orders that were searched is one.", "The remaining notes are on the crystal's structure and ground state.", "The magnetic order is undecided, since the lowest states are too close to rank with confidence."]}}